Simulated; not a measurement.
{"formula": "RbLiZnTe2", "space_group": "I-4m2", "property": "band gap", "method": {"name": "HSE06, without phonons or spin–orbit coupling, but for the values that name the coupling", "program": "dft", "known_error": "In our tests on 150 semiconductors to which it gave 1 to 4 eV, HSE06 missed the measured gap by 0.3 eV on average, and was up to about 1 eV too narrow in ionic ones."}, "notes": ["The change that spin–orbit coupling makes to the gap is from HSE06 made self-consistent with it.", "In our tests on 16 gaps under 4 eV, HSE06 with the coupling was 0.2 eV narrower than measured on average, and it can be 1 eV narrower in an ionic crystal.", "Coordinates of k are in the reciprocal axes of the conventional cell."], "values": {"band_gap_eV": 2.5, "gap_type": "direct", "valence_top_at": "Γ", "conduction_bottom_at": "Γ", "least_direct_gap_eV": 2.5, "band_gap_with_spin_orbit_eV": 2.22, "least_direct_gap_with_spin_orbit_eV": 2.22}, "structure": {"cell": {"a": 4.4, "c": 15.03}, "sites": [["Rb", "2a", 0, 0, 0], ["Li", "2c", 0, 0.5, 0.25], ["Zn", "2d", 0, 0.5, 0.75], ["Te", "4e", 0, 0, 0.3559]], "relaxed_in": "r²SCAN+rVV10", "starting_structure": "a calculated one, made by putting other elements into a structure from the Materials Project or the Crystallography Open Database and relaxing it with the learned potential PET-OMat"}, "ground_state": {"method": "r²SCAN+rVV10", "program": "dft", "energy_above_hull_meV_per_atom": 0, "band_gap_eV": 2.09, "band_gap_with_spin_orbit_eV": 1.84, "magnetic_order": "none"}, "notes_on_the_results": {"notes": ["The valence bands are as high at a point near k = (0.17, 0, 1), to within 0.01 eV."]}, "run_times": {"this_property": ["HSE06 single point with band energies, 2 runs (5 atoms): 7 s (32 k-points, bands at 1 k-point) and 25 s (75 k-points, bands at 4 k-points) on 16 vCPUs.", "HSE06+SOC single point with band energies (5 atoms, 32 k-points, bands at 1 k-point): 42 s on 16 vCPUs (Intel Xeon).", "Together these used 20 vCPU-minutes."]}}